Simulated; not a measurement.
{"formula": "K2Yb2BiP", "space_group": "P4mm", "property": "effective masses", "method": {"name": "r²SCAN+rVV10 without spin–orbit coupling or phonons, as the bare bands' conductivity masses, averaged over each edge's carriers at 300 K", "program": "The DFT code and BoltzTraP2 26.3.1"}, "notes": ["A carrier's mass is the harmonic mean over directions.", "The distance to the next band is the least at one k-point, among the states within 0.1 eV of the edge.", "Spin–orbit coupling on its heavy atoms can change the masses markedly.", "Values are capped at 50 mₑ. A heavier mass is only rough, and the interpolation's noise can make it far too light.", "Coordinates of k are in the reciprocal axes of the conventional cell.", "The remaining notes are on the crystal's structure and ground state.", "r²SCAN binds trivalent Yb too weakly, by about 0.6 eV for each Yb atom beyond its usual error, and divalent YbCl₂ by 0.4, in our tests against measurement.", "r²SCAN puts ytterbium's filled 4f states too high, so the real gap may be much wider than r²SCAN's.", "With spin–orbit coupling a gap in r²SCAN+rVV10 is usually too narrow, so it needn't be nearer the real one than the gap without."], "caution": "Some of these results are doubtful; see the notes after them.", "structure": {"cell": {"a": 5.062, "c": 8.076}, "sites": [["K", "1a", 0, 0, 0], ["K", "1b", 0.5, 0.5, 0.2552], ["Yb", "2c", 0.5, 0, 0.6554], ["Bi", "1a", 0, 0, 0.4217], ["P", "1b", 0.5, 0.5, 0.818]], "relaxed_in": "r²SCAN+rVV10", "starting_structure": "a calculated one from the Open Quantum Materials Database"}, "values": {"electron_mass_mₑ": 0.84, "electron_masses_by_direction_mₑ": {"in the ab plane": 0.95, "along c": 0.68}, "electron_density_of_states_mass_mₑ": 0.79, "effective_density_of_conduction_states_at_300_K_per_cm3": 1.7e+19, "conduction_bottom_at": "M", "distance_to_the_next_conduction_band_eV": 0.35, "hole_mass_mₑ": "over 50", "hole_masses_by_direction_mₑ": {"in the ab plane": "over 50", "along c": "over 50"}, "hole_density_of_states_mass_mₑ": "over 50", "valence_top_at": "near k = (0.33, 0, 0.5)", "distance_to_the_next_valence_band_eV": 0.0}, "ground_state": {"method": "r²SCAN+rVV10", "program": "dft", "energy_above_hull_meV_per_atom": 132, "magnetic_order": "none"}, "notes_on_the_results": {"notes": ["The valence band comes within 0.02 eV of its top at M too.", "Holes, whose edge lies at a point near k = (0.33, 0, 0.5): 97 mₑ in the ab plane and 740 along c, with a harmonic mean of 140. Their band comes within 0.02 eV of that edge at M, where the gap counts as direct. Their density-of-states mass, with all bands and valleys, is 78 mₑ. At the edge's own wavevector, the next band lies 0.03 eV lower. Among the states within 0.1 eV of the edge, that vertical distance falls to zero.", "HSE06 puts the conduction bottom at Γ, so the electrons' masses may differ from these.", "HSE06 puts the valence top at R, so the holes' masses may differ from these.", "The gap of these bands, 0.10 eV, is well under HSE06's, 1.36, so their edges may be other states than the real ones, or have other shapes.", "A check of the slopes at some points suggests that the interpolation makes the holes about 8% too heavy.", "r²SCAN+rVV10 puts ytterbium's filled 4f states too high, so the holes here may be theirs where a real crystal's aren't.", "The remaining notes are on the crystal's structure and ground state.", "Spin–orbit coupling takes the ground state's density of states at the Fermi level from 0.00 to 9.39 per eV per atom."], "on_the_method": {"known_error": "We have no test on bands as narrow as its holes', whose masses depend strongly on the functional, and whose real carriers often hop as small polarons."}}, "run_times": {"this_property": ["r²SCAN+rVV10 single point with band energies, 3 runs (6 atoms, 100 k-points): from 12 s (bands at 1 k-point) to 24 s (bands at 68 k-points) on 4 vCPUs (Intel Xeon), summing to 57 s.", "r²SCAN+rVV10 single point with band energies, 3 runs (6 atoms, 100 k-points): from 12 s (bands at 124 k-points) to 26 s (bands at 320 k-points) on 16 vCPUs (Intel Xeon), summing to 56 s.", "BoltzTraP2, band interpolation and Boltzmann transport (6 atoms, 16 bands, 191 irreducible k-points): 5 s on 4 vCPUs (AMD EPYC).", "Together these used 19 vCPU-minutes."]}}